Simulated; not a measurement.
{"formula": "NbCo3", "space_group": "P6_3mc", "property": "relaxed structure and ground state", "method": {"name": "LAK", "program": "VASP 6.6.1", "in_general": "The crystal is relaxed with density functional theory in VASP, a plane-wave PAW code, using LAK, a meta-GGA functional, with spin. DFT starts from a learned potential's guess (PET-MAD or PET-OMat) where that lies near the starting structure, and from the starting structure too where the guess goes far. A few collinear magnetic orders are tried wherever a moment survives, and the relaxation keeps the starting symmetry unless such an order lowers it. All this is at 0 K, for perfectly ordered crystals, without zero-point energy, spin–orbit coupling, a Hubbard U or long-range dispersion forces. VASP gives the energies, forces and stresses, and our own optimiser moves the atoms and the cell, with the stress corrected for the finite cutoff.", "caveats": ["The real crystal is a Laves phase of the MgNi₂ type, with Co on a quarter of the Nb sites. This is an ordered model of it."]}, "structure": {"cell": {"a": 4.86, "c": 15.871}, "sites": [["Nb", "2a", 0, 0, 0], ["Nb", "2a", 0, 0, 0.1888], ["Nb", "2b", "1/3", "2/3", 0.2544], ["Co", "2b", "1/3", "2/3", 0.4381], ["Co", "2b", "1/3", "2/3", 0.72], ["Co", "2b", "1/3", "2/3", 0.9707], ["Co", "6c", 0.1634, 0.8366, 0.848], ["Co", "6c", 0.4988, 0.5012, 0.5928]], "relaxed_in": "LAK", "starting_structure": "a calculated one from the Materials Project", "before_relaxation": {"space_group": "P6_3mc", "cell": {"a": 4.72, "c": 15.472}, "sites": [["Nb", "2a", 0, 0, 0], ["Nb", "2a", 0, 0, 0.19], ["Nb", "2b", "1/3", "2/3", 0.2693], ["Co", "2b", "1/3", "2/3", 0.4484], ["Co", "2b", "1/3", "2/3", 0.7239], ["Co", "2b", "1/3", "2/3", 0.9725], ["Co", "6c", 0.1648, 0.8352, 0.8505], ["Co", "6c", 0.4997, 0.5003, 0.5988]]}}, "values": {"volume_Å3_per_atom": 13.53, "density_g_per_cm3": 8.28, "formation_energy_eV_per_atom": -0.028, "band_gap_eV": 0.0, "magnetic_order": "ferromagnetic", "net_spin_moment_μB_per_formula_unit": 5.98, "largest_atomic_spin_moment_μB": 2.15}, "notes_on_the_results": {"notes": ["Relaxed NbCo₃: space group P6_3mc, 24 atoms in the primitive cell, 13.53 Å³ per atom, 8.28 g/cm³", "Neighbours: Nb1 has 15 Co (3 at 2.78, 9 at 2.84 and 3 at 2.97 Å) and 1 Nb at 3.00 Å. Nb2 has 12 Co (3 at 2.85, 6 at 2.87 and 3 at 2.88 Å) and 4 Nb (3 at 2.99 and 1 at 3.00 Å). Nb3 has 13 Co at 2.85 to 2.93 Å and 3 Nb at 2.99 Å. Co1 has 12 Co (9 at 2.82 and 3 at 2.85 Å) and 4 Nb (1 at 2.92 and 3 at 2.97 Å). Co2 has 6 Co (3 at 2.45 and 3 at 2.48 Å) and 6 Nb (3 at 2.85 and 3 at 2.86 Å) [icosahedron]. Co3 has 9 Co (3 at 2.40, 3 at 2.42 and 3 at 2.85 Å) and 3 Nb at 2.84 Å [icosahedron]. Co4 has 8 Co (6 at 2.38 to 2.48 and 2 at 2.82 Å) and 4 Nb (1 at 2.78, 2 at 2.85 and 1 at 2.88 Å) [icosahedron]. Co5 has 7 Co (6 at 2.40 to 2.45 and 1 at 2.82 Å) and 5 Nb (2 at 2.84, 2 at 2.87 and 1 at 2.93 Å) [icosahedron].", "Formation energy: −0.028 eV per atom, from bcc Nb (space group Im-3m) and ferromagnetic fcc Co (space group Fm-3m; LAK puts this form 66 meV per atom lower than hcp Co).", "Magnetism: ferromagnetic, with a net moment of 5.98 μB per formula unit (μ₀M = 1.287 T). The moments within atomic spheres, whose radii are about 0.4 of each atom's shortest bond and so grow with it, are Nb1 −0.14, Nb2 0.58, Nb3 0.26, Co1 2.00, Co2 2.13, Co3 2.10, Co4 2.15, Co5 2.13 μB.", "This is the lowest state found from 33 collinear starts (one more did not converge). On the structure relaxed from parallel spins, rougher runs with fewer k-points give the states these energies in meV per Co, by the share of pairs that are opposed: parallel, 0; none of Co3–Co5 at 2.40 Å, none of Co3–Co4 at 2.42 Å, none of Co2–Co5 at 2.46 Å, none of Co2–Co4 at 2.49 Å and all of Co1–Co4 at 2.82 Å, +45; all of Co3–Co5 at 2.40 Å, none of Co3–Co4 at 2.42 Å, none of Co2–Co5 at 2.46 Å, none of Co2–Co4 at 2.49 Å and none of Co1–Co4 at 2.82 Å, +63. With each relaxed and with the full k-points, the best other state lies 44 meV per Co higher. The list leaves out further states, from +76 up.", "Band gap (LAK): none, so it is a metal. The density of states at the Fermi level, averaged over about 0.1 eV, is 0.74 per eV per atom. Its spin polarisation is 41%, in favour of the minority spin."]}, "run_times": {"this_calculation": ["The learned potential PET-OMat, first guess at the structure, which DFT may not use (24 atoms): 7 s on 4 vCPUs (Intel Xeon).", "VASP, LAK single point, 2 runs (24 atoms, light settings): 29 min (32 k-points, spin-polarised) and 42 min (98 k-points) on 4 vCPUs.", "VASP, LAK single point, 36 runs (spin-polarised): from 16 min (24 atoms, 98 k-points, light settings) to 5.2 h (48 atoms, 48 k-points, light settings) on 16 vCPUs, summing to 29 h.", "The learned potential PET-OMat, finite-difference Hessian to precondition DFT's relaxation, 8 runs (24 atoms): 9 to 14 s each on 4 vCPUs, summing to 96 s.", "VASP, LAK relaxation, 6 runs (24 atoms, spin-polarised): from 92 min (98 k-points, 6 steps) to 3.9 h (72 k-points, 10 steps) on 16 vCPUs, summing to 17 h.", "VASP, LAK relaxation, 2 runs (24 atoms, 192 k-points, spin-polarised): 1.8 h (7 steps) and 3.8 h (8 steps) on 32 vCPUs (AMD EPYC).", "VASP, LAK single point, with its SCF unconverged (24 atoms, 98 k-points, spin-polarised, light settings): 4.0 h on 16 vCPUs (AMD EPYC).", "VASP, check of an input that wasn't run, unfinished: 2 s on 16 vCPUs (Intel Xeon).", "VASP, LAK single point, unfinished (48 atoms, 48 k-points, spin-polarised, light settings): 6.0 h on 16 vCPUs (Intel Xeon).", "VASP, LAK single point with band energies (24 atoms, 192 k-points, bands at 63 k-points, spin-polarised): 1.7 h on 16 vCPUs (AMD EPYC).", "Together these used 1106 vCPU-hours."]}}